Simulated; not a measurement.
{"formula": "La2TiPt4Sn3", "space_group": "P-4m2", "property": "Bader charges", "method": {"name": "r²SCAN, with Bader's analysis of the density", "program": "our DFT code", "known_error": "In our tests on over 100 crystals, our DFT code's and VASP's mean charges of an element differed by 0.01 e in the median, and by about 0.3 e at most, in perchlorates, where our DFT code's match a calculation with all the electrons."}, "notes": ["Sites are numbered by element in the order of the structure's list, and are given only where an element's atoms differ by 0.05 e or more.", "A Bader charge is not an oxidation state: in a salt it's usually smaller, and in an alloy it also counts how the atoms share the space.", "Our own script averages the atoms' charges, and gives any maximum of the density on a bond between two like atoms of a non-metal or metalloid to those atoms.", "Electrons between the atoms, as in an electride, count as an atom's unless the density has a maximum there.", "The values leave out spin–orbit coupling.", "The remaining notes are on the crystal's structure and ground state.", "r²SCAN can give a metal moments that are too large, or that the real one lacks, and can choose the wrong order."], "values": {"mean_charges_e": {"La": 1.62, "Ti": 1.38, "Pt": -1.48, "Sn": 0.44}, "charges_of_unlike_sites_e": {"Pt1": -1.1, "Pt2": -1.09, "Pt3": -1.87, "Sn1": 0.33, "Sn2": 0.49}, "mean_basin_volumes_Å3": {"La": 22.7, "Ti": 12.0, "Pt": 26.4, "Sn": 19.7}}, "structure": {"cell": {"a": 4.547, "c": 10.739}, "sites": [["La", "2g", 0, 0.5, 0.2553], ["Ti", "1a", 0, 0, 0], ["Pt", "1c", 0.5, 0.5, 0.5], ["Pt", "1d", 0, 0, 0.5], ["Pt", "2g", 0, 0.5, 0.8734], ["Sn", "1b", 0.5, 0.5, 0], ["Sn", "2g", 0, 0.5, 0.6301]], "relaxed_in": "r²SCAN", "starting_structure": "a calculated one from the Alexandria database"}, "ground_state": {"method": "r²SCAN", "program": "our DFT code", "energy_above_hull_meV_per_atom": 82, "magnetic_order": "antiferromagnetic"}, "run_times": {"this_property": ["Our DFT code, r²SCAN single point with Bader charges (20 atoms, 256 k-points, spin-polarised): 2.5 min on 16 vCPUs (Intel Xeon)."]}}